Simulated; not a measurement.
{"formula": "LuAsO4", "space_group": "I4_1/amd", "property": "effective masses", "method": {"name": "r²SCAN without spin–orbit coupling or phonons, as the bare bands' conductivity masses, averaged over each edge's carriers at 300 K", "program": "The DFT code and BoltzTraP2 26.3.1", "known_error": "We have no test on bands as narrow as its holes', whose masses depend strongly on the functional, and whose real carriers often hop as small polarons, while in our tests the electrons' masses of 12 semiconductors were 8% off HSE06's."}, "notes": ["A carrier's mass is the harmonic mean over directions.", "The distance to the next band is the least at one k-point, among the states within 0.1 eV of the edge.", "r²SCAN puts lutetium's filled 4f level too high, so it may form the valence top here or mix into it, where a real crystal's doesn't.", "Coordinates of k are in the reciprocal axes of the conventional cell.", "The remaining notes are on the crystal's structure and ground state.", "The gap in r²SCAN is typically 20 to 30% too narrow, by our tests."], "caution": "Some of these results are doubtful; see the notes after them.", "structure": {"origin_choice": 2, "cell": {"a": 6.958, "c": 6.234}, "sites": [["Lu", "4a", 0, 0.75, 0.125], ["As", "4b", 0, 0.25, 0.375], ["O", "16h", 0, 0.067, 0.1976]], "relaxed_in": "r²SCAN", "starting_structure": "a measured one from the Crystallography Open Database"}, "values": {"electron_mass_mₑ": 0.44, "electron_masses_by_direction_mₑ": {"in the ab plane": 0.47, "along c": 0.4}, "electron_density_of_states_mass_mₑ": 0.43, "effective_density_of_conduction_states_at_300_K_per_cm3": 7.2e+18, "conduction_bottom_at": "Γ", "distance_to_the_next_conduction_band_eV": 2.05, "hole_mass_mₑ": 3.3, "hole_masses_by_direction_mₑ": {"in the ab plane": 2.9, "along c": 4.5}, "hole_density_of_states_mass_mₑ": 11, "effective_density_of_valence_states_at_300_K_per_cm3": 9.8e+20, "valence_top_at": "Γ", "distance_to_the_next_valence_band_eV": 0.0}, "ground_state": {"method": "r²SCAN", "program": "dft", "energy_above_hull_meV_per_atom": 0, "magnetic_order": "none"}, "notes_on_the_results": {"notes": ["With spin–orbit coupling the valence top is at a point near k = (0, 0, 0.58), so the holes' masses may differ from these."]}, "run_times": {"this_property": ["r²SCAN single point with band energies, 3 runs (12 atoms, 4×4×4 k-mesh): from 5 s (bands at 17 k-points) to 9 s (bands at 40 k-points) on 4 vCPUs, summing to 20 s.", "r²SCAN single point with band energies, 4 runs (12 atoms, 4×4×4 k-mesh): from 7 s to 16 s (both of those: bands at 320 k-points) on 16 vCPUs (AMD EPYC), summing to 43 s.", "BoltzTraP2, band interpolation and Boltzmann transport (12 atoms, 8 bands, 510 irreducible k-points): 27 s on 4 vCPUs (AMD EPYC).", "Together these used 15 vCPU-minutes."]}}